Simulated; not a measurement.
{"formula": "Ca2AlTiSi2O9F", "space_group": "P1", "property": "phonon spectrum", "method": {"name": "harmonic phonons by finite displacements in r²SCAN", "program": "The DFT code for the forces and phonopy 4.13 for the interpolation, with our own scripts for the force constants and sums", "known_error": "In our tests of r²SCAN on insulators without moments, the highest optical frequency at Γ, without any longitudinal shift, was typically 1.3% from the measured one (91 crystals) and the entropy at 298 K 1.2% (62), with nine in ten within about 6 and 4%, but one soft polar mode was 30% too low."}, "notes": ["The force constants are from frozen waves at 8 distinct wavevectors, on a superlattice that is at least 10 Å across.", "The LO–TO splitting is from Born charges and ε∞ found by perturbation theory with r²SCAN.", "The optical frequencies at Γ are without the shift of the longitudinal modes.", "The sums over the modes are given whether or not the crystal survives to each temperature, and leave out anharmonicity and thermal expansion.", "An instability between the calculated wavevectors could be missed, as could a weak one to a uniform strain.", "The Debye temperature is that of a Debye spectrum with the same mean frequency, and can lie far from the usual one, which rests on the sound waves.", "The dispersion's lines are in the reciprocal axes of the conventional cell, and run from Γ up to the wave that doubles the primitive cell. A point with * is interpolated, which is least sure for the lowest branches, and can make a real mode imaginary. At ζ = 0 the longitudinal modes have their shift for that direction.", "Wavevectors q are in the reciprocal axes of the conventional cell.", "The remaining notes are on the crystal's structure and ground state.", "In a wide-gap oxide of Ti, V, Nb, Ta, Mo or W, the gap in r²SCAN is typically 0 to 15% below the measured edge of absorption, by our tests."], "caution": "The crystal's structure or ground state is in some doubt; see the notes after the results.", "values": {"has_imaginary_modes": false, "highest_frequency_cm-1": 1044, "optical_frequencies_at_gamma_cm-1": [78, 99, 143, 166, 185, 201, 210, 240, 246, 279, 285, 294, 304, 308, 317, 332, 341, 346, 349, 362, 365, 372, 389, 394, 424, 435, 467, 482, 493, 513, 553, 557, 569, 572, 580, 614, 823, 846, 857, 870, 892, 907, 920, 942, 1003], "highest_longitudinal_frequency_at_gamma_cm-1": 1029, "frequencies_at_zone_boundary_cm-1": {"q = (0, 1/2, 1/2)": [70, 86, 140, 149, 160, 165, 183, 208, 216, 223, 230, 243, 255, 265, 276, 283, 293, 304, 336, 338, 343, 367, 376, 382, 384, 398, 411, 421, 441, 453, 484, 502, 517, 540, 547, 567, 594, 608, 622, 846, 857, 869, 889, 897, 920, 936, 966, 1029], "q = (0, 0, 1/2)": [71, 92, 103, 106, 143, 147, 168, 186, 212, 231, 241, 252, 257, 275, 282, 290, 294, 316, 329, 332, 348, 363, 368, 379, 397, 406, 423, 432, 444, 464, 479, 510, 519, 535, 553, 565, 580, 591, 625, 823, 850, 859, 883, 904, 913, 941, 1001, 1025], "q = (1/2, 0, 0)": [74, 96, 116, 139, 158, 168, 181, 201, 212, 222, 229, 247, 260, 273, 276, 290, 299, 318, 318, 334, 344, 352, 376, 381, 390, 394, 401, 432, 458, 468, 483, 497, 523, 543, 563, 573, 580, 591, 636, 826, 854, 859, 880, 895, 911, 951, 971, 1032], "q = (0, 1/2, 0)": [74, 103, 106, 148, 169, 173, 183, 191, 218, 220, 226, 245, 260, 270, 273, 282, 298, 307, 313, 322, 325, 343, 375, 378, 384, 400, 414, 432, 460, 479, 488, 497, 517, 537, 549, 579, 585, 592, 644, 851, 856, 863, 889, 898, 923, 944, 960, 1016], "q = (1/2, 1/2, 0)": [77, 90, 130, 163, 172, 182, 193, 201, 213, 241, 247, 260, 265, 275, 279, 286, 294, 311, 326, 334, 343, 348, 358, 364, 388, 395, 409, 435, 441, 469, 477, 512, 522, 554, 560, 565, 576, 596, 625, 842, 854, 870, 876, 886, 901, 962, 986, 1020], "q = (1/2, 0, 1/2)": [79, 102, 117, 148, 161, 176, 199, 207, 211, 214, 218, 247, 254, 269, 274, 298, 308, 319, 330, 344, 353, 362, 373, 385, 392, 397, 409, 420, 433, 458, 472, 486, 526, 547, 564, 575, 584, 600, 626, 825, 853, 863, 867, 894, 910, 949, 968, 1044], "q = (1/2, 1/2, 1/2)": [83, 99, 153, 166, 170, 178, 200, 207, 216, 224, 229, 245, 265, 288, 290, 298, 318, 324, 325, 333, 344, 352, 359, 372, 376, 389, 397, 418, 441, 470, 500, 506, 533, 540, 549, 565, 576, 594, 619, 840, 852, 863, 883, 891, 906, 957, 984, 1023]}, "dispersion_cm-1": {"(ζ, 0, 0)": {"ζ = 0": [0, 0, 0, 78, 101, 143, 166, 186, 204, 211, 240, 253, 279, 293, 296, 306, 308, 318, 333, 341, 346, 350, 362, 367, 375, 389, 424, 433, 467, 482, 491, 507, 530, 553, 560, 572, 578, 592, 623, 826, 849, 859, 880, 892, 912, 926, 1001, 1025], "ζ = 1/4*": [57, 91, 93, 109, 133, 159, 167, 183, 212, 223, 232, 247, 268, 271, 287, 292, 305, 311, 326, 338, 352, 355, 364, 380, 385, 402, 411, 432, 461, 473, 485, 500, 524, 537, 569, 577, 579, 592, 630, 826, 852, 859, 881, 892, 912, 937, 986, 1030], "ζ = 1/2": [74, 96, 116, 139, 158, 168, 181, 201, 212, 222, 229, 247, 260, 273, 276, 290, 299, 318, 318, 334, 344, 352, 376, 381, 390, 394, 401, 432, 458, 468, 483, 497, 523, 543, 563, 573, 580, 591, 636, 826, 854, 859, 880, 895, 911, 951, 971, 1032]}, "(0, ζ, 0)": {"ζ = 0": [0, 0, 0, 78, 99, 144, 166, 186, 203, 211, 240, 252, 279, 286, 295, 304, 309, 317, 332, 346, 348, 358, 365, 370, 381, 389, 419, 425, 460, 482, 493, 512, 536, 553, 558, 572, 573, 582, 619, 843, 848, 869, 890, 907, 919, 942, 998, 1003], "ζ = 1/4*": [63, 73, 92, 109, 133, 159, 173, 186, 210, 228, 230, 245, 266, 274, 285, 291, 301, 306, 322, 330, 350, 358, 365, 381, 386, 399, 410, 430, 462, 476, 492, 500, 519, 536, 560, 572, 580, 595, 632, 846, 853, 867, 892, 901, 920, 942, 972, 1016], "ζ = 1/2": [74, 103, 106, 148, 169, 173, 183, 191, 218, 220, 226, 245, 260, 270, 273, 282, 298, 307, 313, 322, 325, 343, 375, 378, 384, 400, 414, 432, 460, 479, 488, 497, 517, 537, 549, 579, 585, 592, 644, 851, 856, 863, 889, 898, 923, 944, 960, 1016]}, "(0, 0, ζ)": {"ζ = 0": [0, 0, 0, 78, 126, 144, 167, 187, 203, 212, 240, 247, 279, 286, 296, 306, 308, 320, 339, 345, 348, 356, 363, 366, 372, 389, 423, 425, 455, 468, 483, 508, 526, 553, 557, 569, 579, 583, 635, 823, 850, 858, 884, 905, 916, 938, 996, 1023], "ζ = 1/4*": [51, 64, 81, 95, 128, 151, 157, 187, 212, 220, 232, 250, 276, 281, 284, 298, 309, 317, 326, 335, 354, 359, 366, 374, 383, 400, 423, 427, 452, 466, 478, 509, 524, 543, 558, 565, 578, 588, 630, 823, 850, 858, 884, 904, 914, 939, 999, 1024], "ζ = 1/2": [71, 92, 103, 106, 143, 147, 168, 186, 212, 231, 241, 252, 257, 275, 282, 290, 294, 316, 329, 332, 348, 363, 368, 379, 397, 406, 423, 432, 444, 464, 479, 510, 519, 535, 553, 565, 580, 591, 625, 823, 850, 859, 883, 904, 913, 941, 1001, 1025]}}, "density_of_states": {"bin_width_cm-1": 100, "percent_of_modes": [5, 11, 19, 19, 12, 14, 3, 0, 10, 6, 2]}, "mean_frequency_cm-1": 450, "mean_frequency_by_element_cm-1": {"Ca": 210, "Al": 420, "Ti": 353, "Si": 586, "O": 497, "F": 353}, "debye_temperature_of_the_mean_frequency_K": 863, "widest_gap_cm-1": 177, "branch_groups": [{"branches": 39, "range_cm-1": [0, 646], "kinetic_energy_percent": {"O": 53, "Ca": 15}}, {"branches": 9, "range_cm-1": [823, 1044], "kinetic_energy_percent": {"O": 71, "Si": 26}}], "zero_point_energy_meV_per_atom": 83.6, "vibrational_free_energy_meV_per_atom": {"50 K": 84, "100 K": 83, "200 K": 76, "298 K": 64, "600 K": -7, "1000 K": -154}, "vibrational_entropy_J_per_K_mol_atoms": {"50 K": 0.6, "100 K": 2.9, "200 K": 9.3, "298 K": 15.2, "600 K": 29.2, "1000 K": 41.0}, "isochoric_heat_capacity_J_per_K_mol_atoms": {"50 K": 1.6, "100 K": 5.7, "200 K": 12.8, "298 K": 17.0, "600 K": 22.2, "1000 K": 23.8}, "isochoric_specific_heat_at_298_K_J_per_g_K": 0.729, "mean_on_site_force_constant_N_per_m": {"Ca": 135, "Al": 320, "Ti": 459, "Si": 713, "O": 297, "F": 161}, "rms_displacement_along_one_axis_at_298_K_Å": {"Ca": 0.102, "Al": 0.063, "Ti": 0.06, "Si": 0.059, "O": 0.077, "F": 0.082}, "rms_displacement_along_one_axis_at_0_K_Å": {"Ca": 0.052, "Al": 0.043, "Ti": 0.037, "Si": 0.039, "O": 0.054, "F": 0.055}, "rms_displacement_by_axis_at_298_K_Å": {"Ca": {"a": 0.083, "b": 0.077, "c": 0.146}, "Al": {"a": 0.064, "b": 0.062, "c": 0.06}, "Ti": {"a": 0.063, "b": 0.061, "c": 0.058}, "Si": {"a": 0.057, "b": 0.055, "c": 0.065}, "O": {"a": 0.075, "b": 0.073, "c": 0.085}, "F": {"a": 0.083, "b": 0.084, "c": 0.064}}}, "structure": {"cell": {"a": 5.358, "b": 5.423, "c": 7.043, "alpha": 104.78, "beta": 104.12, "gamma": 105.8}, "sites": [["Ca", "1a", 0, 0, 0], ["Ca", "1a", 0.3387, 0.6746, 0.5297], ["Al", "1a", 0.6697, 0.3357, 0.7703], ["Ti", "1a", 0.6754, 0.3291, 0.2452], ["Si", "1a", 0.3473, 0.6474, 0.0104], ["Si", "1a", 0.9886, 0.0255, 0.5226], ["O", "1a", 0.0405, 0.5762, 0.8498], ["O", "1a", 0.2966, 0.0979, 0.6802], ["O", "1a", 0.3574, 0.4466, 0.1506], ["O", "1a", 0.4187, 0.9559, 0.1724], ["O", "1a", 0.5619, 0.6423, 0.8804], ["O", "1a", 0.7423, 0.2687, 0.0132], ["O", "1a", 0.772, 0.0322, 0.6495], ["O", "1a", 0.9148, 0.7136, 0.3686], ["O", "1a", 0.983, 0.2259, 0.3832], ["F", "1a", 0.5948, 0.4032, 0.5255]], "relaxed_in": "r²SCAN", "starting_structure": "a calculated one from the Materials Project"}, "ground_state": {"method": "r²SCAN", "program": "dft", "energy_above_hull_meV_per_atom": 0, "magnetic_order": "none"}, "notes_on_the_results": {"notes": ["The zone's boundary is listed only where a wave doubles the cell. The softest mode there has 65% of its kinetic energy on Ca and 23% on O. Ca moves furthest.", "The remaining notes are on the crystal's structure and ground state.", "Learned potentials relaxed some other structures of this formula and put them higher, and DFT didn't calculate them, so one may still be lower."]}, "run_times": {"this_property": ["r²SCAN single point, 97 runs (16 atoms, 64 k-points): 12 to 24 s each on 4 vCPUs (AMD EPYC), summing to 27 min.", "r²SCAN single point, 336 runs (32 atoms, 32 k-points): 8 to 18 s each on 16 vCPUs, summing to 65 min.", "r²SCAN DFPT permittivity and Born charges with their ground state (16 atoms, 60 k-points, further k-points of its own for the field's response): 26 s on 16 vCPUs (AMD EPYC).", "phonopy, phonon spectrum and thermal properties from given force constants (16 atoms): 8 s on 4 vCPUs (AMD EPYC).", "phonopy, phonon density of states from given force constants (16 atoms): 4 s on 4 vCPUs (AMD EPYC).", "phonopy, phonon dispersion from given force constants (16 atoms): 1 s on 4 vCPUs (AMD EPYC).", "Together these used 19 vCPU-hours."]}}